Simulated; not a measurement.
{"material": "amorphous SiO₂/largely crystalline HfO₂ with an oxide layer of 50% Sr and 50% Zr", "family": "dipole layers between amorphous silica and largely crystalline hafnia", "design": {"dopant": "Zr", "codopant": "Sr", "share": 50}, "added_cations_1e14_per_cm2": {"Sr": 3.63, "Zr": 3.63}, "method": "Learned potentials made this structure. NEP89 quenched the two films, and PET-MAD relaxed them, and then, with every mass set to 25 u, melted the middle of the stack at 5000 K, held it at 3200 K for 4.5 ps, cooled it to 1400 K in 9 ps and then to 100 K, and relaxed it. r²SCAN at 500 eV (PAW, Γ point, dipole correction) then relaxed it for up to 12 steps, towards 0.12 eV/Å. Atoms tagged 0 stayed where the potentials put them, and those tagged 2 moved as one body. The undoped stacks' and crystalline oxides' values were calculated beforehand in the DFT code, with the same PAW files. A threshold shift is the vacuum step of a blank, which is the same stack with a layer of HfO₂, less this stack's.", "check_against_measurements": "This method missed its check: for six elements, differences between mean shifts were 0.32 V off, where 0.25 was allowed and predicting no change gives 0.44. That supports a large change's direction, and not its size. The other quantities are unchecked. Measured with Sr alone, in other stacks: the most negative of five caps of unknown dose (Kirsch et al., Applied Physics Letters, 2008), whose shifts were 0.25 to 0.6 V in size (Sivasubramani et al., VLSI Symposium 2007). No measured shift was compared for Zr.", "limits": "There is no silicon channel, gate metal or fixed charge, and the layer was put at the interface by hand. The potentials have no explicit long-range electrostatics. PET-MAD's energies favour large dipoles more than r²SCAN's do, so it probably exaggerates differences between layers. The slab's free faces can set its gap. The melt's height is fixed by an assumed volume for each oxide, which the added thickness mostly repeats.", "note": "This is one small glass. Its step scatters from glass to glass by 0.6 to 1.2 V, depending on the layer, so only the mean of many is a prediction. A state's shares are as the DFT code divides it among the atoms, and another division would give other shares.", "zero_of_the_shifts": "The blank only adds HfO₂ to HfO₂, which should shift nothing, yet its vacuum step lies 0.26 ± 0.05 V from that of the stack with no layer, for an unknown cause. So the zero of these shifts is unsure by about that much, and those from the blank were mostly more negative than the measured ones.", "threshold_shift_of_all_cells_V": {"mean": -0.602, "standard_error": 0.078, "cells": 128, "mean_from_the_stack_with_no_layer": -0.338}, "r2SCAN": {"vacuum_step_hafnia_less_silica_eV": -0.611, "slab_gap_eV": 4.446, "highest_filled_state_shares": {"O": 0.95, "Si": 0.0, "Hf": 0.04, "Zr": 0.0, "Sr": 0.0}, "lowest_empty_state_shares": {"O": 0.62, "Si": 0.09, "Hf": 0.07, "Zr": 0.15, "Sr": 0.07}, "threshold_shift_V": -0.96, "largest_force_left_eV_per_angstrom": 0.278, "dopants": {"Sr": {"effective_coordination_number": 5.11, "oxygen_bond_angstrom": 2.527, "share_of_its_oxygens_on_Si": 0.28, "share_of_its_oxygens_on_Hf": 0.61}, "Zr": {"effective_coordination_number": 4.59, "oxygen_bond_angstrom": 2.03, "share_of_its_oxygens_on_Si": 0.24, "share_of_its_oxygens_on_Hf": 0.65}}, "Si_O_Si_bridges": 45, "oxygens_on_one_Si": 6, "O_O_bonds": 0}, "structure_from_the_learned_potentials": {"cell_angstrom": [10.5, 10.5, 29.0], "elements": "O Si Si O O Si Si O O Si O O O O O O Si Si O O O O O Si O O O O O Si O O Si Si Si O O O O O Si O Si O O Si O Si O O O O O O Si Si Si O Si O Si O O O O O Si Si Si O O O O O O O Hf O O Hf Hf O Hf O Hf O O Hf O O O Hf O O Hf O Hf O O Hf O O O O Hf O O O Hf Hf O O O Hf O Hf O Hf O O O Hf O Hf O Hf O O O Hf O O Hf O O Hf O Hf O O O Hf O O O Zr Zr Sr O O O O Zr Sr O Sr O O O Sr O O Zr O", "tags": "01110110100100100000110011110000010110001101001101000110001101001101100012212112121121211212222111121122221221122221211121122112121112212211212211111111111111111111", "positions_angstrom": [[3.617, 1.126, 7.388], [1.167, 3.051, 13.154], [9.145, 2.464, 11.682], [9.678, 1.695, 10.36], [2.63, 7.328, 5.562], [6.96, 6.935, 11.757], [3.249, 1.376, 11.477], [6.095, 4.151, 5.799], [6.955, 8.548, 11.57], [1.507, 3.139, 6.184], [9.418, 0.23, 6.016], [1.985, 8.274, 10.058], [2.141, 4.634, 5.946], [0.182, 6.115, 6.008], [6.171, 2.99, 10.188], [10.441, 2.784, 5.852], [6.279, 2.517, 5.989], [1.749, 6.162, 6.338], [7.219, 9.412, 6.867], [8.988, 1.961, 7.938], [2.458, 9.274, 16.128], [5.674, 3.827, 12.813], [2.459, 2.173, 5.288], [8.832, 9.543, 6.968], [6.983, 6.533, 13.309], [4.289, 8.685, 10.94], [9.296, 8.491, 10.462], [1.151, 4.491, 12.39], [9.32, 8.074, 6.572], [2.61, 7.685, 8.657], [4.846, 8.746, 6.329], [6.202, 2.205, 7.588], [6.778, 5.261, 6.789], [8.243, 9.51, 11.226], [9.443, 6.507, 6.944], [7.737, 0.18, 10.15], [7.602, 2.179, 12.248], [1.699, 2.822, 7.779], [9.465, 6.393, 8.575], [7.808, 2.2, 5.537], [10.216, 5.22, 12.108], [5.53, 6.499, 11.041], [3.26, 8.761, 6.105], [0.081, 6.288, 10.959], [5.09, 1.649, 5.272], [9.194, 1.832, 6.314], [2.916, 1.718, 9.925], [2.734, 8.842, 11.417], [9.324, 9.931, 8.467], [8.029, 6.281, 10.758], [3.969, 6.852, 8.971], [2.619, 8.9, 7.583], [6.53, 4.688, 8.289], [2.566, 10.428, 11.735], [6.029, 2.659, 11.781], [3.077, 2.262, 8.416], [6.088, 8.315, 7.235], [6.265, 6.781, 6.744], [9.371, 6.927, 10.101], [2.46, 2.319, 12.528], [3.602, 1.123, 5.758], [4.843, 1.496, 11.82], [8.343, 5.433, 6.445], [1.749, 6.509, 7.945], [8.859, 10.05, 12.579], [8.177, 5.95, 16.104], [5.746, 3.326, 8.666], [8.904, 0.853, 9.182], [5.018, 7.627, 9.955], [5.972, 8.356, 8.867], [3.092, 10.142, 5.255], [4.138, 3.494, 8.516], [4.36, 5.956, 19.461], [0.333, 7.779, 21.722], [0.381, 9.53, 23.676], [4.004, 0.738, 18.117], [1.747, 9.528, 22.202], [1.5, 7.821, 18.139], [4.609, 6.828, 15.312], [6.996, 2.522, 22.22], [0.176, 7.688, 19.556], [5.585, 0.776, 21.732], [7.957, 2.334, 17.828], [6.781, 2.396, 19.956], [9.588, 4.273, 23.312], [6.617, 7.849, 17.943], [8.44, 9.526, 23.742], [0.354, 4.24, 19.596], [4.195, 8.167, 17.772], [8.107, 4.272, 21.933], [4.244, 2.499, 20.018], [6.996, 6.023, 22.22], [3.183, 9.526, 23.736], [8.442, 6.026, 23.742], [1.747, 2.528, 22.199], [6.55, 0.645, 17.95], [2.661, 9.48, 18.268], [9.129, 0.529, 17.902], [4.396, 3.782, 17.874], [6.999, 9.524, 22.215], [6.718, 9.526, 20.081], [1.441, 9.608, 19.988], [5.626, 2.522, 23.692], [5.58, 4.271, 21.734], [1.746, 6.028, 22.201], [2.862, 7.779, 21.918], [1.379, 0.902, 17.999], [8.111, 7.774, 21.928], [9.586, 7.775, 23.312], [5.516, 4.197, 19.528], [6.836, 6.13, 19.997], [5.582, 7.767, 21.733], [8.441, 2.522, 23.745], [9.588, 0.775, 23.31], [5.627, 6.02, 23.692], [5.44, 8.357, 16.128], [0.331, 4.277, 21.72], [5.354, 0.736, 19.702], [0.603, 0.576, 14.961], [2.361, 8.185, 12.852], [0.383, 2.528, 23.677], [2.911, 2.516, 18.471], [9.558, 5.73, 19.222], [4.329, 4.276, 23.314], [5.626, 9.524, 23.683], [7.925, 6.154, 18.17], [1.422, 3.869, 17.877], [2.864, 0.776, 21.916], [9.53, 2.66, 19.254], [4.329, 7.775, 23.314], [9.162, 7.872, 18.098], [3.048, 2.156, 16.295], [0.036, 0.788, 19.568], [2.86, 4.28, 21.918], [0.382, 6.026, 23.678], [8.036, 9.477, 18.537], [0.335, 0.782, 21.72], [4.331, 0.775, 23.312], [4.141, 9.469, 19.873], [1.503, 2.477, 20.1], [8.113, 0.774, 21.925], [5.246, 7.729, 19.596], [3.184, 2.527, 23.728], [3.184, 6.029, 23.733], [10.228, 2.245, 12.901], [8.598, 7.236, 14.691], [1.436, 9.282, 14.556], [8.586, 0.317, 14.742], [9.214, 4.068, 11.488], [7.147, 4.246, 18.128], [1.404, 5.989, 20.105], [9.364, 2.661, 16.326], [0.849, 2.135, 16.196], [4.256, 5.824, 13.204], [6.708, 2.329, 15.973], [7.69, 4.041, 14.485], [9.444, 9.55, 19.958], [1.28, 3.388, 14.701], [7.37, 8.667, 15.408], [3.006, 5.962, 17.416], [5.033, 10.207, 15.451], [10.272, 8.316, 14.9], [4.953, 1.403, 16.364], [9.552, 5.778, 13.465]]}, "structure_after_r2SCAN": {"cell_angstrom": [10.5, 10.5, 29.0], "elements": "O Si Si O O Si Si O O Si O O O O O O Si Si O O O O O Si O O O O O Si O O Si Si Si O O O O O Si O Si O O Si O Si O O O O O O Si Si Si O Si O Si O O O O O Si Si Si O O O O O O O Hf O O Hf Hf O Hf O Hf O O Hf O O O Hf O O Hf O Hf O O Hf O O O O Hf O O O Hf Hf O O O Hf O Hf O Hf O O O Hf O Hf O Hf O O O Hf O O Hf O O Hf O Hf O O O Hf O O O Zr Zr Sr O O O O Zr Sr O Sr O O O Sr O O Zr O", "tags": "01110110100100100000110011110000010110001101001101000110001101001101100012212112121121211212222111121122221221122221211121122112121112212211212211111111111111111111", "positions_angstrom": [[3.617, 1.126, 7.388], [1.307, 2.929, 13.105], [9.312, 2.304, 11.575], [9.823, 1.444, 10.309], [2.63, 7.328, 5.562], [6.948, 6.927, 11.777], [3.352, 1.26, 11.425], [6.095, 4.151, 5.799], [6.919, 8.526, 11.497], [1.507, 3.139, 6.184], [9.418, 0.23, 6.016], [1.948, 8.29, 10.011], [2.141, 4.634, 5.946], [0.182, 6.115, 6.008], [6.198, 2.957, 10.146], [10.441, 2.784, 5.852], [6.279, 2.517, 5.989], [1.749, 6.162, 6.338], [7.219, 9.412, 6.867], [8.988, 1.961, 7.938], [2.361, 8.368, 15.84], [5.71, 3.546, 12.777], [2.459, 2.173, 5.288], [8.832, 9.543, 6.968], [7.034, 6.597, 13.335], [4.299, 8.718, 10.846], [9.248, 8.448, 10.428], [1.286, 4.436, 12.432], [9.32, 8.074, 6.572], [2.61, 7.685, 8.657], [4.846, 8.746, 6.329], [6.202, 2.205, 7.588], [6.778, 5.261, 6.789], [8.187, 9.512, 11.134], [9.443, 6.507, 6.944], [7.664, 0.184, 10.048], [7.74, 2.139, 12.081], [1.699, 2.822, 7.779], [9.465, 6.393, 8.575], [7.808, 2.2, 5.537], [10.288, 5.001, 11.99], [5.52, 6.474, 11.05], [3.26, 8.761, 6.105], [0.082, 6.239, 10.992], [5.09, 1.649, 5.272], [9.194, 1.832, 6.314], [2.952, 1.64, 9.898], [2.76, 8.795, 11.34], [9.324, 9.931, 8.467], [8.034, 6.218, 10.817], [3.969, 6.852, 8.971], [2.619, 8.9, 7.583], [6.53, 4.688, 8.289], [2.603, 10.358, 11.764], [6.135, 2.474, 11.684], [3.077, 2.262, 8.416], [6.088, 8.315, 7.235], [6.265, 6.781, 6.744], [9.361, 6.875, 10.124], [2.67, 2.337, 12.436], [3.602, 1.123, 5.758], [4.969, 1.277, 11.674], [8.343, 5.433, 6.445], [1.749, 6.509, 7.945], [8.798, 10.146, 12.431], [8.011, 4.994, 15.83], [5.746, 3.326, 8.666], [8.893, 0.827, 9.146], [5.041, 7.61, 9.951], [5.972, 8.356, 8.867], [3.092, 10.142, 5.255], [4.138, 3.494, 8.516], [4.318, 4.788, 19.051], [0.334, 6.584, 21.315], [0.383, 8.336, 23.269], [3.931, -0.434, 17.74], [1.748, 8.334, 21.794], [1.479, 6.647, 17.716], [4.588, 5.76, 14.964], [6.997, 1.327, 21.813], [0.149, 6.523, 19.128], [5.586, -0.418, 21.324], [7.879, 1.193, 17.626], [6.793, 1.237, 19.53], [9.589, 3.078, 22.905], [6.533, 6.594, 17.65], [8.441, 8.331, 23.335], [0.335, 3.097, 19.249], [4.154, 7.058, 17.368], [8.109, 3.077, 21.526], [4.246, 1.312, 19.638], [6.997, 4.828, 21.813], [3.184, 8.332, 23.329], [8.443, 4.831, 23.335], [1.748, 1.333, 21.792], [6.453, -0.498, 17.578], [2.604, 8.339, 17.888], [9.042, -0.565, 17.494], [4.367, 2.614, 17.498], [7.0, 8.329, 21.808], [6.715, 8.336, 19.639], [1.418, 8.453, 19.581], [5.627, 1.327, 23.285], [5.582, 3.077, 21.326], [1.747, 4.834, 21.794], [2.863, 6.584, 21.51], [1.295, -0.148, 17.597], [8.112, 6.579, 21.521], [9.587, 6.58, 22.904], [5.47, 3.048, 19.142], [6.78, 4.894, 19.651], [5.583, 6.573, 21.326], [8.442, 1.327, 23.338], [9.589, -0.419, 22.904], [5.628, 4.826, 23.285], [5.436, 7.25, 15.829], [0.332, 3.082, 21.313], [5.307, -0.489, 19.313], [0.61, -0.023, 14.563], [2.404, 7.908, 12.631], [0.384, 1.333, 23.27], [2.896, 1.333, 18.125], [9.525, 4.577, 18.903], [4.33, 3.081, 22.907], [5.627, 8.33, 23.276], [7.877, 4.99, 17.874], [1.429, 2.76, 17.533], [2.866, -0.418, 21.508], [9.494, 1.506, 18.945], [4.331, 6.58, 22.907], [9.152, 6.661, 17.627], [3.033, 1.058, 15.892], [-0.011, -0.377, 19.148], [2.862, 3.086, 21.511], [0.383, 4.831, 23.271], [7.976, 8.29, 17.985], [0.337, -0.413, 21.313], [4.332, -0.42, 22.905], [4.104, 8.296, 19.514], [1.496, 1.328, 19.713], [8.114, -0.42, 21.518], [5.191, 6.558, 19.243], [3.185, 1.332, 23.321], [3.185, 4.834, 23.326], [10.402, 2.145, 12.781], [8.615, 6.511, 14.719], [1.37, 8.675, 14.293], [8.604, -0.489, 14.749], [9.515, 3.852, 11.135], [7.074, 3.115, 17.69], [1.401, 4.813, 19.7], [9.335, 1.742, 16.085], [0.846, 1.438, 15.885], [3.979, 5.215, 12.796], [6.672, 1.132, 15.633], [7.502, 3.106, 14.564], [9.441, 8.351, 19.421], [1.415, 3.017, 14.694], [7.492, 7.926, 15.732], [3.001, 4.774, 16.952], [4.981, 9.033, 15.046], [10.121, 7.819, 14.574], [4.906, 0.227, 15.987], [9.481, 5.254, 13.349]]}, "run_times": ["melt and quench of 2 cells with the learned potential PET-MAD, 64 runs (164 atoms): 3,184 to 4,962 s each on 4 vCPUs (AMD EPYC, Intel Xeon).", "r²SCAN relaxation, 128 runs (164 atoms): 120 to 1,260 s each on 16 vCPUs (AMD EPYC, Intel Xeon).", "HSE06 single point, 4 runs (164 atoms): 461 to 1,024 s each on 16 vCPUs (AMD EPYC, Intel Xeon)."]}